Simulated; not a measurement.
{"formula": "Li3PaU2S6", "space_group": "C2/m", "property": "Bader charges", "method": {"name": "r²SCAN, with Bader's analysis of the density", "program": "our DFT code", "known_error": "In our tests on over 100 crystals, our DFT code's and VASP's mean charges of an element differed by 0.01 e in the median, and by about 0.3 e at most, in perchlorates, where our DFT code's match a calculation with all the electrons."}, "notes": ["A Bader charge is not an oxidation state: in a salt it's usually smaller, and in an alloy it also counts how the atoms share the space.", "Our own script averages the atoms' charges, and gives any maximum of the density on a bond between two like atoms of a non-metal or metalloid to those atoms.", "Electrons between the atoms, as in an electride, count as an atom's unless the density has a maximum there.", "The values leave out spin–orbit coupling.", "The remaining notes are on the crystal's structure and ground state.", "Few compounds of Pa have been made, so a missing competing phase is likelier than usual.", "A partly filled 5f shell has several states in r²SCAN, and a calculation can end in one that is up to 0.1 eV per atom above the lowest, with another gap and another ranking of the magnetic orders.", "The ground state's moments on protactinium and uranium are the spins alone, without the orbital moments that spin–orbit coupling brings. The real moments on protactinium and uranium, and their order, may be quite different, or they may vanish.", "r²SCAN puts the filled 5f levels of protactinium and uranium too high and the empty ones too low, which can close a gap.", "r²SCAN can give a metal moments that are too large, or that the real one lacks, and can choose the wrong order."], "structure": {"cell": {"a": 6.709, "b": 11.63, "c": 6.751, "beta": 109.38}, "sites": [["Li", "2a", 0, 0, 0], ["Li", "4g", 0, 0.3329, 0], ["Pa", "2d", 0, 0.5, 0.5], ["U", "4h", 0, 0.1669, 0.5], ["S", "4i", 0.2578, 0, 0.7587], ["S", "8j", 0.249, 0.1641, 0.2395]], "relaxed_in": "r²SCAN", "starting_structure": "a calculated one from the Alexandria database"}, "values": {"mean_charges_e": {"Li": 0.91, "Pa": 2.02, "U": 1.79, "S": -1.39}, "mean_basin_volumes_Å3": {"Li": 3.9, "Pa": 20.4, "U": 21.0, "S": 29.1}}, "ground_state": {"method": "r²SCAN", "program": "our DFT code", "energy_above_hull_meV_per_atom": 41, "magnetic_order": "antiferromagnetic"}, "run_times": {"this_property": ["Our DFT code, r²SCAN single point with Bader charges (24 atoms, 225 k-points, spin-polarised): 2.8 min on 16 vCPUs (Intel Xeon)."]}}